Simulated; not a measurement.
{"formula": "Ca3RhIn", "space_group": "Fmmm", "property": "orbital make-up of the electronic states", "method": {"name": "r²SCAN, with Löwdin's projections of the states", "program": "our DFT code", "known_error": "In our tests on 61 crystals, our DFT code and VASP agreed within 0.05 eV on a centre and 1 point on a share nine times in ten, but another choice of orbitals often changes a share by 10 to 60% of itself, and typically moves a centre by 0.1 eV, or by 0.3 for an early metal's d and 0.7 for a metal's p."}, "notes": ["Our DFT code projects the states on free atoms' orbitals, made orthogonal by Löwdin's method, and our own script averages over energy, so counts and shares are approximate.", "A shell's centre is the mean energy of the middle 80% of its filled states, over all its element's atoms, and its marks are the means around their 10% and 90% points. Its count includes its share of the bonds, so a formally empty shell has one too.", "Energies are from the Fermi level, and states are counted down to −12 eV, or −17 for In 5s and In 5p. A shell may have gaps between its marks, so its centre is a mean and needn't be a level. Weight in a distant band can pull a mark far out, and the centre too.", "Densities of states are of both spins, and are converged to about 5%, except beside narrow peaks and in dips. Those at the Fermi level are averaged over about 0.1 eV, so beside a steep edge they take in its tail.", "The rest of the states lies in shells that aren't named, such as most elements' outer s, or in no orbital, as between the atoms. Most metals' empty p shells aren't projected on, so their neighbours' counts and shares take in part of that weight.", "The empty d shell of Ca is projected on for the shares, and not for the counts.", "The d shell of Ca is wide enough to take in part of the neighbours' states, so its weight at the Fermi level can be too high.", "These states are calculated without spin–orbit coupling, which would split In 5p."], "structure": {"cell": {"a": 6.666, "b": 9.874, "c": 16.383}, "sites": [["Ca", "8i", 0, 0, 0.2019], ["Ca", "16m", 0, 0.196, 0.39], ["Rh", "8f", 0.25, 0.25, 0.25], ["In", "8g", 0.2097, 0, 0]], "relaxed_in": "r²SCAN", "starting_structure": "a calculated one from the Alexandria database"}, "values": {"filled_shells": {"Rh 4d": {"electrons_per_atom": 9.0, "centre_eV": -1.75, "lower_mark_eV": -2.3, "upper_mark_eV": -1.1}, "In 5s": {"electrons_per_atom": 1.5, "centre_eV": -5.34, "lower_mark_eV": -6.8, "upper_mark_eV": -2.4}, "In 5p": {"electrons_per_atom": 3.0, "centre_eV": -1.5, "lower_mark_eV": -4.1, "upper_mark_eV": -0.3}}, "states_at_the_fermi_level_per_eV_per_atom": 0.59, "mean_states_per_eV_per_atom_in_ranges_from_the_fermi_level": {"−1.5 to 0 eV": 0.76, "−0.3 to 0 eV": 0.55, "0 to 0.3 eV": 0.53, "0 to 1.5 eV": 0.55}, "shares_at_the_fermi_level_percent": {"Ca 3d": 38, "In 5p": 31, "Rh 4d": 10, "In 5s": 2, "the rest": 19}, "states_at_the_fermi_level_per_eV_per_atom_of_its_element": {"Ca 3d": 0.38, "Rh 4d": 0.29, "In 5s": 0.045, "In 5p": 0.9}}, "ground_state": {"method": "r²SCAN", "program": "our DFT code", "energy_above_hull_meV_per_atom": 45, "magnetic_order": "none"}, "notes_on_the_results": {"notes": ["Within 1.5 eV of the Fermi level the density of states, per eV and atom and averaged over about 0.1 eV, is highest (1.43) at −1.30 eV. It stays above half of that from −2.53 to −0.93 eV, which reaches beyond those 1.5 eV. Within 1.5 eV of the Fermi level it is lowest (0.35) at +0.75 eV."]}, "run_times": {"this_property": ["Our DFT code, r²SCAN single point with density of states, 2 runs (10 atoms, 7×7×7 k-mesh, 13×13×13 k-mesh for the density of states): 36 to 42 s each on 16 vCPUs (AMD EPYC).", "Of these, the runs added for the analysis of the shells (methods run: r²SCAN) used 9.6 vCPU-minutes.", "Of these, the runs added for the analysis of the Fermi level (methods run: r²SCAN) used 11 vCPU-minutes.", "A calculation may also rest on runs that weren't added for it."]}}